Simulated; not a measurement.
{"material": "amorphous B₀.₉Ti₀.₁O₁.₅₅ on 4H-SiC", "family": "amorphous insulators on GaN and silicon carbide", "design": {"channel": "4H-SiC", "host": "B", "guest": "Ti", "share": 0.1, "nitrogen": 0}, "what": "one cell of amorphous B₀.₉Ti₀.₁O₁.₅₅", "formula": "Ti5B46O79", "method": "Quenched from the melt with the learned potential PET-MAD, which also gave the vibrations, and relaxed with its cell in r²SCAN (our DFT code). The gap with vibrations is from one snapshot, so its difference from the gap at rest is noisy. A gap is at Γ. It passes over one filled level for every 20 anions, and up to as many empty ones that are spread over fewer than ten atoms. The optical permittivity is from r²SCAN in VASP.", "check_against_measurements": {"summary": "Barriers for holes were compared with 18 photoemission values from three groups, mostly of simple oxides on GaN. A change of insulator within one group's values was 0.63 eV off, against 1.03 eV for predicting no change, but among the metal oxides alone it was hardly better than predicting no change. Barriers for electrons failed the same check (1.6 eV off, no better than no change), and oxynitrides, the interface's own dipole and the other properties are unchecked.", "properties": {"barrier for holes": {"bar": "missed, with an error in a change of 0.63 eV, where 0.5 was allowed and predicting no change gives 1.03", "least_change_taken_as_resolved": "0.65 eV"}}, "failed": {"barrier for electrons": "an error in a change of 1.63 eV, against a bar of 0.50 and 1.60 for predicting no change"}}, "known_limit": "Against 12 measured cases on GaN and SiC, ten of this method's conduction edges were within about 0.8 eV, as often high as low. MgO's was about 3 eV too low, and that of an oxide of Al and Ti 1.5 eV too high. So a change in the barrier for electrons between insulators was no better than predicting none.", "caveats": ["By our own rule, a cell is partly crystallised if its cations' strongest Bragg peak is over half a perfect crystal's. Glassy ones have 0.15 to 0.4 of it, and some lie between.", "The hybrid's gaps of these glasses can miss those of real films by about 2 eV either way. Silica's is 9.9 eV against a measured 8.9 (Afanas'ev and Stesmans, 2000), and MgO's barriers on GaN are 2.3 eV for holes and 0.1 for electrons, against a measured 1.2 and 2.8 (Supardan and colleagues, 2019)."], "quench_ps": 13.8, "partly_crystallised": false, "density_g_cm3": 1.523, "optical_permittivity_zz": 2.026, "gap_ev": {"r2scan": 4.799, "hse06": 6.194, "dielectric_dependent_pbe0": 9.693, "dielectric_dependent_pbe0_with_vibrations": 8.91}, "cations": {"B": {"anions_around": 3.0, "median_bond_angstrom": 1.365}, "Ti": {"anions_around": 4.0, "median_bond_angstrom": 1.805}}, "largest_force_left_ev_angstrom": 0.272, "structure_from_learned_potential": {"lattice_angstrom": [[12.513, 0.0, 0.0], [0.0, 12.513, 0.0], [0.0, 0.0, 12.513]], "sites_fractional": [["Ti", 0.216, 0.5443, 0.5679], ["O", 0.5789, 0.6888, 0.8551], ["O", 0.7094, 0.2634, 0.7776], ["B", 0.2188, 0.9879, 0.6984], ["B", 0.1125, 0.3457, 0.6152], ["B", 0.9879, 0.6165, 0.2659], ["O", 0.1203, 0.2622, 0.6855], ["O", 0.0572, 0.2012, 0.3691], ["Ti", 0.6048, 0.1657, 0.7743], ["O", 0.5587, 0.9059, 0.6121], ["O", 0.4393, 0.7677, 0.6671], ["B", 0.6385, 0.7024, 0.2883], ["O", 0.1943, 0.931, 0.607], ["O", 0.3356, 0.2938, 0.754], ["Ti", 0.553, 0.862, 0.9341], ["O", 0.1809, 0.2781, 0.058], ["O", 0.6857, 0.7242, 0.3836], ["O", 0.9986, 0.6984, 0.3369], ["B", 0.5113, 0.8078, 0.5968], ["O", 0.1425, 0.4449, 0.6444], ["O", 0.3458, 0.3947, 0.3036], ["O", 0.5411, 0.7541, 0.506], ["B", 0.463, 0.6001, 0.2644], ["O", 0.9309, 0.6009, 0.9376], ["O", 0.4509, 0.1112, 0.2521], ["B", 0.7667, 0.8913, 0.0377], ["O", 0.7549, 0.6235, 0.8702], ["B", 0.2636, 0.964, 0.0774], ["O", 0.7483, 0.4505, 0.2388], ["O", 0.3978, 0.5729, 0.3468], ["B", 0.4088, 0.0903, 0.1528], ["O", 0.0426, 0.8446, 0.532], ["B", 0.3854, 0.6769, 0.6972], ["B", 0.8252, 0.6209, 0.9532], ["Ti", 0.0066, 0.7131, 0.4814], ["B", 0.9429, 0.8735, 0.1023], ["O", 0.166, 0.3359, 0.2876], ["B", 0.5125, 0.5527, 0.0772], ["B", 0.6294, 0.3595, 0.4834], ["O", 0.5158, 0.9798, 0.0043], ["B", 0.0966, 0.8823, 0.6173], ["B", 0.7564, 0.4334, 0.615], ["B", 0.6988, 0.648, 0.1079], ["O", 0.3028, 0.2106, 0.311], ["B", 0.6455, 0.7322, 0.4852], ["O", 0.8232, 0.1053, 0.2242], ["O", 0.1145, 0.5974, 0.8991], ["O", 0.8665, 0.847, 0.0285], ["B", 0.0808, 0.222, 0.4732], ["O", 0.9992, 0.2656, 0.0064], ["O", 0.0254, 0.8045, 0.1114], ["O", 0.6846, 0.8388, 0.992], ["O", 0.75, 0.5338, 0.574], ["B", 0.0761, 0.2606, 0.0833], ["O", 0.7539, 0.984, 0.096], ["B", 0.0696, 0.8241, 0.814], ["B", 0.5182, 0.4598, 0.9006], ["B", 0.8361, 0.0187, 0.1609], ["B", 0.3757, 0.3282, 0.8495], ["B", 0.4673, 0.6951, 0.8666], ["B", 0.2284, 0.9233, 0.8826], ["B", 0.0176, 0.6457, 0.8905], ["O", 0.0448, 0.2326, 0.1849], ["O", 0.0793, 0.3252, 0.5113], ["O", 0.5546, 0.1389, 0.9074], ["B", 0.2231, 0.3358, 0.975], ["O", 0.5282, 0.3435, 0.5217], ["O", 0.711, 0.3528, 0.5567], ["O", 0.2793, 0.9663, 0.9688], ["O", 0.1381, 0.8605, 0.8932], ["O", 0.6477, 0.0449, 0.7061], ["B", 0.4516, 0.2699, 0.4979], ["O", 0.8967, 0.5559, 0.2708], ["O", 0.3156, 0.6248, 0.6349], ["O", 0.0549, 0.8781, 0.7202], ["O", 0.4366, 0.7669, 0.9408], ["B", 0.5893, 0.953, 0.7054], ["B", 0.7173, 0.3667, 0.3014], ["O", 0.474, 0.3772, 0.8462], ["O", 0.1085, 0.1395, 0.5405], ["O", 0.4548, 0.5485, 0.1685], ["O", 0.8198, 0.3645, 0.8931], ["O", 0.8966, 0.4368, 0.1192], ["B", 0.3976, 0.2542, 0.6738], ["O", 0.1907, 0.7209, 0.1314], ["O", 0.2701, 0.9421, 0.7832], ["B", 0.0903, 0.2559, 0.2813], ["O", 0.7158, 0.7163, 0.5673], ["B", 0.5082, 0.0885, 0.9915], ["O", 0.7554, 0.2651, 0.2892], ["O", 0.8947, 0.6539, 0.5511], ["B", 0.1472, 0.6202, 0.1323], ["O", 0.6085, 0.6039, 0.0641], ["O", 0.4544, 0.1432, 0.0682], ["O", 0.4901, 0.2015, 0.6953], ["B", 0.1333, 0.8133, 0.122], ["O", 0.3268, 0.02, 0.1456], ["B", 0.1564, 0.5199, 0.9645], ["O", 0.7828, 0.2434, 0.1002], ["O", 0.8023, 0.4168, 0.7126], ["B", 0.4058, 0.1745, 0.3268], ["O", 0.0074, 0.7372, 0.8318], ["O", 0.1711, 0.4195, 0.9262], ["B", 0.7761, 0.3482, 0.794], ["O", 0.465, 0.2042, 0.4126], ["O", 0.323, 0.3104, 0.9422], ["O", 0.3664, 0.2621, 0.5683], ["O", 0.1889, 0.5436, 0.0658], ["O", 0.1814, 0.9099, 0.123], ["O", 0.19, 0.0924, 0.7087], ["O", 0.6113, 0.5009, 0.8601], ["O", 0.6435, 0.386, 0.3792], ["O", 0.4005, 0.6404, 0.8002], ["B", 0.8505, 0.4808, 0.207], ["B", 0.648, 0.6039, 0.8657], ["O", 0.9301, 0.9619, 0.1658], ["B", 0.7899, 0.6347, 0.566], ["B", 0.1383, 0.1629, 0.6438], ["O", 0.4711, 0.498, 0.9918], ["B", 0.339, 0.4834, 0.3667], ["O", 0.5325, 0.6815, 0.2811], ["O", 0.276, 0.4803, 0.4549], ["O", 0.1192, 0.6354, 0.5179], ["B", 0.2711, 0.3145, 0.3021], ["O", 0.5617, 0.9079, 0.8007], ["O", 0.0655, 0.588, 0.1953], ["Ti", 0.8706, 0.3294, 0.0237], ["O", 0.7939, 0.632, 0.0576], ["B", 0.7865, 0.2053, 0.203], ["O", 0.7044, 0.7033, 0.2012]]}, "structure_after_r2scan": {"lattice_angstrom": [[13.197, -1.113, -0.105], [-1.113, 13.728, -0.235], [-0.105, -0.235, 12.13]], "sites_fractional": [["Ti", 0.2193, 0.5828, 0.556], ["O", 0.6107, 0.6684, 0.8774], ["O", 0.6682, 0.2637, 0.7858], ["B", 0.1073, 0.0489, 0.7139], ["B", 0.1219, 0.3838, 0.6003], ["B", 0.9829, 0.5978, 0.2746], ["O", 0.1047, 0.3108, 0.6751], ["O", 0.0779, 0.2412, 0.3427], ["Ti", 0.5662, 0.1601, 0.7683], ["O", 0.6199, 0.8967, 0.6234], ["O", 0.4751, 0.7737, 0.6414], ["B", 0.6771, 0.6542, 0.3108], ["O", 0.0799, 0.9912, 0.6211], ["O", 0.3281, 0.2844, 0.7163], ["Ti", 0.553, 0.8793, 0.9396], ["O", 0.1571, 0.3323, 0.0206], ["O", 0.7207, 0.6663, 0.4133], ["O", 0.0082, 0.6874, 0.3287], ["B", 0.5715, 0.8023, 0.603], ["O", 0.1569, 0.4786, 0.6315], ["O", 0.3659, 0.4315, 0.3305], ["O", 0.615, 0.74, 0.5365], ["B", 0.4889, 0.6106, 0.2594], ["O", 0.9316, 0.5846, 0.9315], ["O", 0.4049, 0.1275, 0.2455], ["B", 0.7462, 0.8888, 0.0797], ["O", 0.7632, 0.6019, 0.8739], ["B", 0.2178, 0.9519, 0.0813], ["O", 0.8237, 0.3745, 0.3575], ["O", 0.4116, 0.6045, 0.3331], ["B", 0.3662, 0.0795, 0.1496], ["O", 0.0539, 0.8524, 0.4977], ["B", 0.4214, 0.6863, 0.6754], ["B", 0.8337, 0.5967, 0.9547], ["Ti", 0.0228, 0.718, 0.476], ["B", 0.9155, 0.8537, 0.1057], ["O", 0.1992, 0.3675, 0.2659], ["B", 0.5287, 0.5387, 0.0733], ["B", 0.6718, 0.3243, 0.5185], ["O", 0.4717, 0.9653, 0.9872], ["B", 0.0653, 0.8918, 0.6023], ["B", 0.7889, 0.441, 0.6676], ["B", 0.725, 0.597, 0.1216], ["O", 0.3203, 0.2621, 0.2722], ["B", 0.6902, 0.6864, 0.5181], ["O", 0.9045, 0.0995, 0.2125], ["O", 0.0941, 0.5873, 0.8544], ["O", 0.8144, 0.8234, 0.0733], ["B", 0.0905, 0.2625, 0.4526], ["O", 0.9796, 0.3467, 0.0035], ["O", 0.9803, 0.7881, 0.0916], ["O", 0.649, 0.8625, 0.041], ["O", 0.8441, 0.5313, 0.6478], ["B", 0.0629, 0.3308, 0.0635], ["O", 0.7771, 0.9816, 0.1254], ["B", 0.0542, 0.7978, 0.7909], ["B", 0.5114, 0.4566, 0.8859], ["B", 0.877, 0.0105, 0.1626], ["B", 0.3554, 0.3354, 0.8142], ["B", 0.5169, 0.6871, 0.8444], ["B", 0.1547, 0.9493, 0.8843], ["B", 0.0071, 0.6274, 0.866], ["O", 0.0444, 0.3029, 0.171], ["O", 0.1057, 0.3594, 0.4892], ["O", 0.5157, 0.1165, 0.8971], ["B", 0.2082, 0.3753, 0.9328], ["O", 0.5695, 0.3242, 0.5304], ["O", 0.7365, 0.3886, 0.5832], ["O", 0.2157, 0.9811, 0.9744], ["O", 0.1044, 0.8536, 0.8775], ["O", 0.6115, 0.0566, 0.6978], ["B", 0.4814, 0.2806, 0.4768], ["O", 0.9144, 0.5269, 0.322], ["O", 0.3277, 0.6505, 0.6327], ["O", 0.0577, 0.8253, 0.6846], ["O", 0.4776, 0.7604, 0.8992], ["B", 0.6141, 0.9596, 0.7122], ["B", 0.7816, 0.2786, 0.3702], ["O", 0.4553, 0.3827, 0.8232], ["O", 0.0878, 0.1894, 0.5271], ["O", 0.4709, 0.5622, 0.1589], ["O", 0.7619, 0.3385, 0.9429], ["O", 0.8421, 0.4196, 0.1704], ["B", 0.3965, 0.2493, 0.6483], ["O", 0.1219, 0.7066, 0.0812], ["O", 0.1465, 0.0165, 0.8076], ["B", 0.109, 0.3033, 0.2595], ["O", 0.7363, 0.6463, 0.603], ["B", 0.466, 0.0635, 0.9791], ["O", 0.8142, 0.2012, 0.3171], ["O", 0.9096, 0.6699, 0.5485], ["B", 0.0912, 0.6095, 0.0998], ["O", 0.6333, 0.5584, 0.0706], ["O", 0.414, 0.1098, 0.0543], ["O", 0.462, 0.1917, 0.6878], ["B", 0.0844, 0.7925, 0.0975], ["O", 0.2866, 0.004, 0.1554], ["B", 0.135, 0.5281, 0.9254], ["O", 0.8229, 0.2158, 0.1214], ["O", 0.7971, 0.4064, 0.7706], ["B", 0.401, 0.2154, 0.2963], ["O", 0.9965, 0.71, 0.8113], ["O", 0.1852, 0.4568, 0.8835], ["B", 0.7412, 0.3361, 0.8316], ["O", 0.479, 0.2548, 0.3683], ["O", 0.2883, 0.3341, 0.8966], ["O", 0.3936, 0.2665, 0.5377], ["O", 0.1301, 0.5404, 0.0369], ["O", 0.1512, 0.8764, 0.1198], ["O", 0.099, 0.1462, 0.7163], ["O", 0.6052, 0.4954, 0.847], ["O", 0.7067, 0.2594, 0.4462], ["O", 0.4644, 0.6372, 0.7561], ["B", 0.8619, 0.4394, 0.2805], ["B", 0.659, 0.588, 0.8685], ["O", 0.9469, 0.9473, 0.1493], ["B", 0.8301, 0.6141, 0.5978], ["B", 0.0963, 0.2142, 0.6383], ["O", 0.4761, 0.4893, 0.9845], ["B", 0.3463, 0.5233, 0.3636], ["O", 0.5789, 0.6678, 0.2912], ["O", 0.2688, 0.5349, 0.4318], ["O", 0.128, 0.6609, 0.5231], ["B", 0.2958, 0.3535, 0.2921], ["O", 0.6145, 0.9244, 0.8169], ["O", 0.0295, 0.5722, 0.1815], ["Ti", 0.8502, 0.3328, 0.0567], ["O", 0.8124, 0.6012, 0.0643], ["B", 0.8471, 0.1741, 0.2168], ["O", 0.7379, 0.6271, 0.2296]]}, "run_times": ["r²SCAN and HSE06 on the channel's crystal in our DFT code (8 atoms): 8 s on 16 vCPUs (Intel Xeon).", "melt, quench and vibrations of the glass with PET-MAD, 6 runs (130 atoms): 2,050 to 2,421 s each on 4 vCPUs (Intel Xeon).", "r²SCAN relaxation of the glass in our DFT code, 6 runs (130 atoms): 234 to 874 s each on 16 vCPUs (AMD EPYC).", "levels of the glass in our DFT code, once with HSE06 and twice with dielectric-dependent PBE0, 6 runs (130 atoms): 256 to 439 s each on 16 vCPUs (AMD EPYC).", "melt and quench of the insulator on the channel with PET-MAD, 10 runs (300 atoms): 1,694 to 3,412 s each on 16 vCPUs (AMD EPYC).", "r²SCAN relaxation of the stack in our DFT code, 10 runs (396 atoms): 283 to 618 s each on 16 vCPUs (Intel Xeon)."]}